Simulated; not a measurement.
{"formula": "Sc3Mg2Cu3", "space_group": "Immm", "property": "plasma frequency and Fermi velocity", "method": {"name": "r²SCAN", "program": "The DFT code and BoltzTraP2 26.3.1", "known_error": "In our tests on 28 metals, its plasma frequencies missed the measured ones by 13% in the median and were mostly too high, most of all in the magnets Fe and FeSn, at 1.7 and 2.6 times the measured."}, "notes": ["BoltzTraP2 interpolated the bands from 1728 irreducible k-points. The sums over the Fermi surface are at 300 K, without spin–orbit coupling. The plasma frequency is Drude's, unscreened. All electrons are taken to have one mean free path λ, which isn't calculated. Correlations that make electrons heavier are left out."], "structure": {"cell": {"a": 3.205, "b": 4.725, "c": 19.247}, "sites": [["Sc", "2a", 0, 0, 0], ["Sc", "4j", 0.5, 0, 0.383], ["Mg", "4i", 0, 0, 0.2281], ["Cu", "2c", 0.5, 0.5, 0], ["Cu", "4j", 0.5, 0, 0.115]], "relaxed_in": "r²SCAN", "starting_structure": "a calculated one from the Alexandria database"}, "values": {"plasma_frequency_eV": 4.46, "rms_fermi_velocity_1e5_m_per_s": 4.7, "resistivity_times_mean_free_path_1e-16_ohm_m2": 12.8, "lowest_plasma_frequency_eV": 4.26, "highest_plasma_frequency_eV": 4.73, "resistivity_times_mean_free_path_along_best_axis_1e-16_ohm_m2": 12.1, "resistivity_times_mean_free_path_along_worst_axis_1e-16_ohm_m2": 14.1}, "ground_state": {"method": "r²SCAN", "program": "dft", "energy_above_hull_meV_per_atom": 47, "magnetic_order": "none"}, "notes_on_the_results": {"notes": ["The plasma frequency is 4.73 eV along a, 4.40 along b and 4.26 along c, with a root mean square of 4.46. On their own k-mesh, these sums have 0.63 states per eV and atom at the Fermi level.", "The resistivity times λ is 12.1 × 10⁻¹⁶ Ω m² along b, 12.3 along a and 14.1 along c, with a harmonic mean of 12.8."]}, "run_times": {"this_property": ["r²SCAN single point with band energies (8 atoms, 336 k-points, bands at 98 k-points): 18 s on 4 vCPUs (AMD EPYC).", "r²SCAN single point with band energies, 7 runs (8 atoms, 336 k-points): from 11 s (bands at 268 k-points) to 18 s (bands at 320 k-points) on 16 vCPUs (AMD EPYC), summing to 94 s.", "BoltzTraP2, band interpolation and Boltzmann transport, 4 runs (8 atoms, 6 bands): from 6 s (98 irreducible k-points) to 23 s (1,728 irreducible k-points) on 4 vCPUs (AMD EPYC), summing to 45 s.", "Together these used 29 vCPU-minutes."]}}